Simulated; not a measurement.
{"formula": "GaSe", "space_group": "P6_3mc", "property": "doping limits", "method": {"name": "r²SCAN+rVV10 supercells of the charged native defects, at one k-point, corrected for their size, and set against HSE06's band edges", "program": "VASP 6.6.1, with our DFT code for the band edges and the permittivity, and pydefect 0.10.1 for the correction", "known_error": "Where two crystals' limits differed by 0.75 eV or more, the one with the lower value had reached the higher measured carrier density in 26 of 26 p-type pairs, mostly against three oxides, and 36 of 47 n-type ones, and in wide gaps the limits can be too hopeful by 0.7 eV or more."}, "notes": ["A limit is the Fermi level at which the first of these native defects costs nothing, and says nothing of whether a dopant dissolves or is shallow.", "The remaining notes are on the crystal's structure and ground state.", "The gap in r²SCAN+rVV10 is typically 20 to 30% too narrow, by our tests."], "values": {"host_band_gap_eV": 1.86, "p_type_limit_above_valence_band_eV": -1.09, "n_type_limit_below_conduction_band_eV": 0.65, "growth_for_these_limits": "the best for each doping"}, "structure": {"cell": {"a": 3.755, "c": 32.175}, "sites": [["Ga", "2a", 0, 0, 0], ["Ga", "2a", 0, 0, 0.0756], ["Ga", "2b", "1/3", "2/3", 0.2496], ["Ga", "2b", "1/3", "2/3", 0.3252], ["Se", "2a", 0, 0, 0.2137], ["Se", "2a", 0, 0, 0.3612], ["Se", "2b", "1/3", "2/3", 0.464], ["Se", "2b", "1/3", "2/3", 0.6116]], "relaxed_in": "r²SCAN+rVV10", "starting_structure": "a measured one from the Crystallography Open Database"}, "ground_state": {"method": "r²SCAN+rVV10", "program": "our DFT code", "energy_above_hull_meV_per_atom": 0, "magnetic_order": "none"}, "notes_on_the_results": {"notes": ["The limits are from vacancies of Ga and Se; the vacancy of a whole Ga₂ group; interstitial Ga and Se; the antisites Ga on Se and Se on Ga. Of the sites of Ga and Se, only three each were calculated. Net charges are in brackets, with any spin. The elements' usual charges are no guide here, so each is taken with its electrons paired at growing charges of both signs, up to one that is too great for it, and beyond 4 only as far as its ions' full charges lead. Unpaired electrons are tried where one of those states has a level for them. A listed state needn't be the defect's stable one anywhere in the gap, and at a high charge may include carriers that the host traps beside it. A defect that rebuilds its bonds in a way that wasn't calculated may cost less, which would make a limit too hopeful. No group was calculated as an interstitial. The supercell has 144 atoms, and its images lie 11.3 Å apart. There, at one mean-value k-point, away from Γ, VASP relaxed 144 defect structures with PBEsol, and then, with r²SCAN+rVV10, each defect's best at each charge that it held. A relaxation stops, often at its first step in the second functional, once it is predicted to gain under 4 meV more in the first or 8 meV in the second, and that gain is counted. One that runs out of steps may have up to 50 meV left. The size correction (after Kumagai and Oba) uses a static permittivity taken as 6.0 to 10.3 by axis. In our DFT code's perturbation theory with r²SCAN a polar vibration is too near zero in frequency to fix the permittivity, and that vibration is taken as real and very soft.", "Aligned by the mean electrostatic potential, HSE06's valence-band top lies 0.19 eV below r²SCAN+rVV10's, and its conduction-band bottom 0.26 eV above r²SCAN+rVV10's, whose gap is 1.42 eV with the supercell's settings. The chemical potentials are bounded by the crystal's competing phases, calculated in our DFT code with r²SCAN+rVV10 at 0 K. Any lower form of its own formula is ignored.", "p-type limit: −1.09 eV, counted from the valence-band top into the gap, and so inside the band. Only with the Fermi level there would interstitial Ga (+) cost nothing. This is in the growth that favours p-type doping most, with chemical potentials, counted from the elements at 0 K, of −0.59 eV for Ga and −0.77 eV for Se, in equilibrium with solid Ga₂Se₃ from the Materials Project.", "In that growth, with the Fermi level at the valence-band top, the formation energies, in the order in which the donors would pin it, are 1.09 eV for interstitial Ga (+), 2.23 eV for the Ga vacancy (+), 3.02 eV for Ga on Se (+) and 3.15 eV for Se on Ga (+). Interstitial Ga (+) has 6 Se at 2.81 to 2.85 Å.", "n-type limit: 0.65 eV, counted from the conduction-band bottom into the gap. With the Fermi level there, the Ga₂ vacancy (6−) costs nothing. This is in the growth that favours n-type doping most, with chemical potentials, counted from the elements at 0 K, of 0.00 eV for Ga and −1.35 eV for Se, in equilibrium with elemental Ga.", "In that growth, with the Fermi level at the conduction-band bottom, the formation energies, in the order in which the acceptors would pin it, are −3.88 eV for the Ga₂ vacancy (6−), 0.34 eV for the Ga vacancy (3−), 0.27 eV for the Se vacancy (2−), 0.65 eV for the Ga₂ vacancy (4−), 0.64 eV for the Ga vacancy (2−, spin 1/2), 0.72 eV for Ga on Se (2−, spin 1/2), 1.18 eV for Se on Ga (3−), 2.05 eV for the Ga₂ vacancy (3−, spin 1/2), 0.81 eV for Ga on Se (−), 0.88 eV for the Se vacancy (−, spin 1/2), 0.98 eV for the Ga vacancy (−), 2.01 eV for Se on Ga (2−, spin 1/2), 2.63 eV for interstitial Se (2−), 2.72 eV for the Ga₂ vacancy (2−, spin 1), 1.77 eV for interstitial Ga (−), 2.46 eV for Se on Ga (−), 3.37 eV for interstitial Se (−, spin 1/2) and 4.06 eV for the Ga₂ vacancy (−, spin 1/2). Around the Ga₂ vacancy (6−), its 6 nearest Se (at first 3.21 Å away) move by under 0.05 Å on average, counted from where the group's middle was.", "The Ga vacancy (3+), the Ga vacancy (2+), the Se vacancy (2+), the Se vacancy (+), the Ga₂ vacancy (2+), the Ga₂ vacancy (+), interstitial Ga (3+), interstitial Ga (2+), interstitial Se (2+), interstitial Se (+), Ga on Se (3+), Ga on Se (2+), Se on Ga (3+) and Se on Ga (2+) are left out, since each doesn't hold that charge here, and takes electrons from the valence band or from distant atoms. The Ga vacancy (4−), the Se vacancy (4−), the Se vacancy (3−), the Ga₂ vacancy (5−), interstitial Ga (3−), interstitial Ga (2−), interstitial Se (4−), interstitial Se (3−), Ga on Se (3−), Se on Ga (5−) and Se on Ga (4−) are left out, since each doesn't hold that charge here, and gives electrons to the conduction band or to distant atoms. Whether a defect holds a charge was tested only in PBEsol or r²SCAN, so a state that is left out might be held with the Fermi level between r²SCAN's band edge and HSE06's. The p-type limit lies beyond r²SCAN's own band edge, so such a state could pin the Fermi level sooner. A hole or an electron in a wide orbital that is made of a band's own states is taken to move with that band's edge from r²SCAN to HSE06. The formation energies above include that change, which is 0.37 eV for the Ga vacancy (+), 0.52 eV for the Ga vacancy (3−), 0.52 eV for the Ga₂ vacancy (4−) and 0.52 eV for the Ga₂ vacancy (3−, spin 1/2). Far inside a band, a charge state that wasn't calculated can form first. So may one that the defect doesn't hold at the band's edge. Such a limit can therefore be too hopeful, by up to about 1 eV."]}, "run_times": {"this_property": ["Our DFT code, r²SCAN single point, 2 runs (16 atoms): 11 s (36 k-points) and 18 s (200 k-points) on 4 vCPUs (AMD EPYC).", "Our DFT code, r²SCAN single point with band energies, 2 runs (16 atoms, 36 k-points): 21 s (bands at 42 k-points) and 29 s (bands at 3 k-points) on 4 vCPUs.", "Our DFT code, HSE06 single point with band energies (16 atoms, 49 k-points, bands at 3 k-points): 3.7 min on 16 vCPUs (Intel Xeon).", "Our DFT code, r²SCAN single point with band energies (16 atoms, 64 k-points, bands at 4 k-points): 18 s on 4 vCPUs (Intel Xeon 6975P-C).", "Our DFT code, r²SCAN DFPT Γ-point phonons, permittivity and Born charges with their ground state (16 atoms, 64 k-points, 288-point k-mesh for the density and further k-points of its own for the field's response): 3.0 min on 16 vCPUs (AMD EPYC).", "pydefect, finite-size charge corrections, 169 runs: 2 to 5 s each on 4 vCPUs, summing to 8.9 min.", "Its runs, timed or not, include those on the perfect crystal, and any on an element, but not those behind its hull of competing phases."]}}